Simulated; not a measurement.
{"material": "amorphous Si₈₉P₁₁ oxide", "nominal_atomic_percent": {"O": 67.27, "P": 3.6, "Si": 29.13}, "how_its_cells_were_made": "The learned potential PET-MAD-S 1.6 cooled 6 melts of about 100 atoms (starting temperature 4300 to 4400 K) at 95 to 98 K/ps, with its pressure corrected to DFT's, to 45% of their starting temperature, and then to 300 K in a few ps. VASP, in r²SCAN+rVV10 without spin, then relaxed each glass's atoms and volume at 0 K. Springs kept the hot anions from pairing. So fast a quench leaves more disorder than a real glass has, and the composition may really crystallise or unmix.", "cell": "Number 5 of 6. One cell's values scatter about the glass's.", "atoms_in_the_cell": {"O": 68, "P": 4, "Si": 29}, "structure": {"method": "A learned potential's quench, last relaxed in r²SCAN+rVV10 by our DFT code.", "cubic_cell_side_angstrom": 11.538, "positions_angstrom": {"O": [[11.49, 8.25, 1.35], [11.53, 5.41, 4.1], [5.43, 3.93, 1.72], [1.18, 2.1, 7.64], [5.46, 10.61, 8.96], [3.52, 2.42, 0.75], [9.42, 4.78, 8.67], [9.0, 8.99, 4.49], [5.0, 8.55, 1.49], [6.52, 1.43, 6.86], [9.4, 9.9, 1.17], [0.7, 6.76, 10.89], [4.09, 7.32, 5.6], [2.85, 10.6, 8.85], [2.01, 3.96, 3.23], [9.19, 4.92, 5.22], [9.57, 2.65, 7.2], [0.99, 8.93, 9.53], [7.28, 3.31, 8.41], [1.59, 0.07, 5.97], [5.81, 1.31, 1.52], [7.45, 5.63, 1.44], [8.96, 11.29, 8.89], [9.94, 0.31, 11.31], [4.97, 9.15, 3.91], [0.33, 4.21, 9.1], [2.71, 9.54, 4.87], [4.8, 5.77, 8.68], [5.88, 8.13, 8.39], [9.95, 5.13, 1.57], [11.3, 5.05, 6.71], [10.49, 7.25, 5.67], [4.63, 7.43, 10.69], [7.74, 2.97, 1.01], [6.97, 3.79, 5.98], [5.05, 3.43, 7.43], [2.42, 2.52, 5.38], [7.43, 0.87, 10.9], [11.08, 6.81, 8.62], [2.39, 6.46, 3.92], [9.84, 9.42, 7.05], [2.73, 4.19, 8.17], [4.14, 0.9, 10.26], [9.29, 0.22, 6.28], [9.31, 2.27, 9.74], [10.25, 8.52, 10.55], [8.36, 0.5, 1.74], [3.25, 7.96, 8.56], [2.04, 2.49, 10.08], [2.56, 8.01, 0.78], [1.49, 9.2, 7.06], [4.09, 2.35, 3.34], [10.88, 0.21, 2.15], [3.98, 9.95, 11.11], [7.0, 7.23, 5.21], [11.31, 1.83, 5.45], [8.96, 7.41, 0.89], [7.35, 10.08, 7.22], [1.19, 5.92, 1.73], [8.84, 2.34, 4.74], [7.0, 8.29, 2.8], [0.0, 9.63, 5.02], [7.38, 4.03, 3.45], [4.93, 6.73, 3.2], [4.46, 3.49, 10.03], [8.9, 6.7, 3.25], [4.05, 4.64, 4.74], [4.82, 9.7, 6.54]], "P": [[8.92, 6.14, 1.8], [5.5, 8.14, 2.88], [9.76, 11.44, 1.29], [6.46, 2.86, 7.13]], "Si": [[10.22, 8.84, 5.56], [4.14, 8.92, 5.32], [7.96, 7.77, 4.14], [8.84, 10.66, 7.38], [1.13, 7.24, 0.84], [10.61, 5.68, 5.39], [1.33, 5.42, 3.24], [4.28, 4.26, 8.61], [1.41, 10.04, 5.69], [9.77, 1.71, 5.9], [3.15, 3.34, 4.21], [3.9, 6.22, 4.43], [4.69, 2.48, 1.84], [4.66, 7.32, 9.06], [7.03, 4.13, 1.9], [10.93, 5.24, 8.28], [5.91, 9.63, 7.75], [3.52, 2.32, 10.68], [2.18, 9.18, 8.49], [10.07, 8.55, 0.62], [4.13, 10.91, 9.8], [8.88, 0.77, 10.14], [1.25, 1.64, 6.09], [11.49, 7.74, 9.84], [7.3, 1.41, 0.89], [3.99, 8.47, 0.21], [8.92, 3.26, 8.53], [8.14, 3.79, 4.83], [1.54, 3.23, 8.73]]}}, "density": {"method": "The volume that VASP's r²SCAN+rVV10 gave after the learned potential's quench.", "known_error": "It was 4% from the measured density (root mean square) in 45 oxide glasses and dense films.", "g_per_cm3": 2.19}, "thermal_conductivity": {"method": "Calculated by the harmonic theory of Allen and Feldman, in r²SCAN+rVV10 without spin, by our plane-wave PAW DFT code. That relaxed the cell's atoms again at its volume, to 0.003 eV/Å, and found its force constants by perturbation theory, at 500 eV and Γ. They were interpolated to 4×4×4 wavevectors, with the long-ranged forces of the Born charges. A mode's diffusivity sums its couplings to the others by the heat flux, and we gave that sum's delta function a Gaussian's standard deviation of 1.5 meV, which is four spacings of the lower half of the modes. The modes have Bose–Einstein statistics, and the structure is frozen at every temperature. Anharmonicity, the long free paths of sound waves, any electrons' heat and a film's interfaces are left out.", "known_error": "It usually reads low, and it failed its check on films. For about 55 bulk oxide glasses at room temperature, it gave a median 0.8 of the measured value, and 0.65 to 1.1 for eight in ten. About a quarter of those were measured as diffusivities, which we multiplied by our own heat capacities. For 19 oxide and nitride films the median was 0.8 too, but that range was 0.5 to 1.6, and it predicted the changes between one laboratory's films no better than assuming none. In–Zn and In–Ga–Zn oxides read 0.45 to 0.75, and no oxide of Hf or Zr could be checked. Other temperatures are nearly unchecked, and the cold values can be much lower still, as Si₃N₄'s was at 100 K.", "at_300_k_w_per_m_k": 0.857, "along_x_y_and_z_at_300_k_w_per_m_k": [0.832, 0.9, 0.838], "by_temperature_w_per_m_k": {"100 K": 0.432, "150 K": 0.595, "200 K": 0.709, "250 K": 0.793, "300 K": 0.857, "400 K": 0.947, "500 K": 1.01, "600 K": 1.04}}, "dielectric_response": {"method": "Perturbation theory in r²SCAN+rVV10 by our DFT code, on a shifted 2×2×2 mesh, with the ions' part from the harmonic modes at Γ. One soft mode can dominate that part in a cell.", "known_error": "These weren't themselves checked against measurements. In 356 oxide cells both constants were a median 2% above those of a method in VASP, whose static constant erred by about 25% against measured oxides. That one was 1.6 to 1.8 times too high for five of nine films with much La or Zr, and only 0.4 to 0.6 of the four highest measured constants, those of Nb₂O₅, SrTa₂O₆, LaLuO₃ and a bismuth borate.", "electronic_dielectric_constant": 2.12, "static_dielectric_constant": 3.86, "mean_born_charges_e": {"O": -1.56, "P": 3.35, "Si": 3.2}}, "run_times": ["r²SCAN+rVV10 relaxation, perturbation theory with a field and Allen–Feldman sums in our DFT code (101 atoms): 480 s on 16 vCPUs (AMD EPYC)."]}